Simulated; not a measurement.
{"material": "amorphous Si₅₂Al₄₈ oxynitride with 35% N", "family": "silicate glasses and oxynitrides", "design": {"base": "Si", "second": "Al", "second_percent": 48, "third": null, "third_percent": 0, "fourth": null, "fourth_percent": 0, "nitrogen": 35}, "nominal_atomic_percent": {"Al": 19.22, "N": 20.99, "O": 38.98, "Si": 20.82}, "method": "One cell of this glass, which learned potentials quenched from the melt and DFT then relaxed. One cell's values scatter about the glass's. Springs kept the hot anions from pairing. So fast a quench leaves more disorder than a real glass has, and the composition may really crystallise or unmix. VASP then calculated the cells in r²SCAN+rVV10 at one k-point, without spin. A cell counts as relaxed if no force is over 0.15 eV/Å. A learned potential proposes how the ions follow a strain or a field, and directions in which it slides are pinned. That can leave one cell's modulus a fifth too high. The moduli are Voigt's averages, an upper bound. Neighbours are counted within 1.32 times the cation's usual distance to its three nearest anions, and their means are over the cations. The mean bond length averages each kind of bond's median. The formation energy is from the elements' crystals and molecules, whose runs had their own cutoff and k-meshes, with no correction. The electrons' responses are plain r²SCAN's. The spectrum is of independent electrons on a finer mesh, with the empty bands raised by HSE06's shift. Tauc's line is fitted where α is 30,000 to 200,000 per cm, and no gap is given where it ends well below the cells' lowest transitions. The index is at 633 nm, from ε∞ in a finite field, with that spectrum's dispersion.", "check_against_measurements": {"summary": "Against measurements on dense films and bulk glasses of oxides and oxynitrides, this method's mean error, and its root-mean-square error in a change, were: density 1% low and 5% (45 cases); Young's modulus 18% low and 21% (29 cases); index 1% high and 3% (34 cases); dielectric constant κ 3% low and 37% (76 cases); Tauc gap 13% low and 23% (31 cases, and 1 with no value). Over amorphous materials of all sorts, they were 1% high and 2% for 50 bond lengths, and 1% high and 13% for 53 coordination numbers. No formation energy or thermal conductivity was compared.", "properties": {"density": {"bar": "met", "least_change_taken_as_resolved": "12%"}, "Young's modulus": {"bar": "missed, with an error in a change of 21% (23% among films), against a bar of 11% and 64% for predicting no change", "least_change_taken_as_resolved": "26%"}, "refractive index": {"bar": "missed, with an error in a change of 4.1% among films, against a bar of 3.5% and 19% for predicting no change", "least_change_taken_as_resolved": "7%"}, "dielectric constant κ": {"bar": "missed, with an error in a change of 37% (45% among films), against a bar of 15% and 90% for predicting no change", "least_change_taken_as_resolved": "57%"}, "Tauc gap": {"bar": "missed, with an error in a change of 23%, against a bar of 9% and 39% for predicting no change", "least_change_taken_as_resolved": "26%"}, "mean bond length": {"bar": "missed, with an error in a change of 2.7% among films, against a bar of 2% and 22% for predicting no change", "least_change_taken_as_resolved": "4%"}, "mean coordination number": {"bar": "missed, with an error in a change of 13% (15% among films), against a bar of 10% and 69% for predicting no change", "least_change_taken_as_resolved": "17%"}}}, "atoms_in_the_cell": {"Al": 19, "N": 21, "O": 39, "Si": 21}, "density_g_per_cm3": 2.925, "youngs_modulus_gpa": 170.401, "mean_coordination": 4.125, "mean_bond_length_angstrom": 1.759, "formation_energy_ev_per_atom": -2.332, "bulk_modulus_gpa": 116.101, "shear_modulus_gpa": 67.868, "failures": [], "structure_from_the_learned_potential": {"cubic_cell_side_angstrom": 10.483, "positions_angstrom": {"Al": [[9.523, 2.76, 9.77], [10.277, 4.45, 2.674], [9.225, 3.883, 7.185], [4.872, 6.03, 1.038], [3.015, 0.897, 1.638], [0.572, 7.456, 7.601], [7.986, 6.821, 10.103], [1.643, 3.909, 8.35], [1.693, 1.514, 9.916], [5.588, 0.484, 2.479], [2.868, 6.028, 9.073], [3.672, 1.354, 4.794], [3.66, 8.548, 3.093], [5.197, 8.026, 5.718], [8.696, 9.018, 3.445], [2.557, 4.015, 1.096], [5.921, 2.505, 5.625], [1.83, 7.836, 5.142], [1.27, 0.189, 3.593]], "N": [[7.711, 8.615, 9.809], [6.709, 3.964, 4.874], [2.018, 2.163, 8.276], [1.528, 7.25, 9.111], [1.064, 9.032, 6.667], [6.583, 6.746, 6.1], [7.34, 5.741, 8.713], [7.005, 1.317, 6.445], [2.782, 5.039, 7.525], [3.051, 0.444, 6.23], [9.085, 10.233, 7.482], [9.764, 6.431, 0.078], [1.847, 4.788, 10.088], [4.272, 4.392, 1.488], [5.448, 1.09, 4.315], [10.372, 0.489, 4.808], [9.646, 8.287, 4.958], [10.333, 9.197, 10.057], [9.194, 7.561, 7.866], [10.294, 4.169, 8.65], [4.045, 2.783, 6.133]], "O": [[6.035, 3.679, 10.122], [8.278, 7.508, 2.652], [3.312, 9.263, 8.353], [5.391, 4.338, 7.598], [6.603, 3.012, 2.136], [4.657, 5.953, 9.665], [4.079, 10.002, 2.211], [8.915, 5.559, 6.308], [6.824, 10.39, 1.396], [1.517, 5.039, 2.168], [9.923, 3.866, 0.705], [10.179, 5.746, 3.884], [1.181, 7.632, 1.451], [1.25, 0.079, 1.771], [7.479, 9.91, 4.284], [4.458, 5.388, 5.356], [8.492, 2.522, 8.301], [3.37, 8.075, 6.146], [5.237, 9.576, 10.034], [6.73, 6.266, 0.971], [0.833, 6.539, 6.067], [8.301, 4.746, 2.701], [2.856, 0.246, 10.342], [2.392, 6.838, 3.813], [10.363, 1.274, 10.364], [9.833, 2.95, 5.917], [2.17, 2.358, 0.907], [7.301, 0.638, 9.306], [8.343, 2.189, 3.825], [3.604, 7.091, 1.703], [5.016, 8.228, 4.034], [2.615, 1.381, 3.427], [2.157, 9.203, 3.975], [6.147, 5.979, 3.395], [4.477, 1.156, 8.461], [0.186, 2.918, 3.405], [5.796, 9.496, 6.372], [9.38, 9.974, 2.108], [4.721, 1.704, 1.329]], "Si": [[7.906, 1.004, 7.809], [2.086, 6.581, 2.286], [7.446, 3.453, 3.431], [7.449, 6.205, 2.48], [2.714, 9.436, 6.873], [4.048, 10.315, 9.305], [5.363, 3.201, 1.101], [10.351, 10.308, 0.897], [0.11, 5.025, 10.129], [0.516, 7.649, 10.415], [6.053, 5.533, 4.986], [5.885, 4.901, 9.019], [4.03, 4.457, 6.63], [7.862, 6.553, 7.263], [6.478, 0.06, 5.357], [9.904, 6.573, 5.196], [10.077, 9.719, 6.004], [6.795, 9.923, 10.343], [9.831, 2.113, 4.545], [3.359, 1.677, 7.355], [9.032, 9.017, 8.786]]}}, "structure_relaxed_by_dft": {"cubic_cell_side_angstrom": 10.468, "positions_angstrom": {"Al": [[9.488, 2.763, 9.769], [10.26, 4.435, 2.664], [9.208, 3.882, 7.184], [4.868, 6.016, 1.036], [3.009, 0.893, 1.631], [0.581, 7.447, 7.591], [7.98, 6.807, 10.096], [1.633, 3.907, 8.338], [1.675, 1.499, 9.9], [5.571, 0.467, 2.477], [2.862, 6.024, 9.058], [3.669, 1.359, 4.784], [3.646, 8.533, 3.098], [5.191, 8.018, 5.712], [8.687, 8.998, 3.439], [2.551, 4.006, 1.097], [5.906, 2.505, 5.626], [1.819, 7.828, 5.135], [1.267, 0.198, 3.585]], "N": [[7.701, 8.598, 9.789], [6.697, 3.956, 4.856], [2.001, 2.16, 8.262], [1.533, 7.254, 9.109], [1.071, 9.02, 6.658], [6.574, 6.736, 6.089], [7.335, 5.733, 8.701], [6.991, 1.318, 6.441], [2.771, 5.034, 7.516], [3.056, 0.444, 6.218], [9.073, 10.223, 7.475], [9.754, 6.424, 0.087], [1.846, 4.779, 10.069], [4.268, 4.375, 1.504], [5.446, 1.087, 4.304], [10.368, 0.497, 4.807], [9.655, 8.273, 4.941], [10.32, 9.197, 10.042], [9.187, 7.552, 7.848], [10.267, 4.166, 8.652], [4.03, 2.782, 6.12]], "O": [[6.017, 3.661, 10.091], [8.264, 7.502, 2.637], [3.321, 9.246, 8.336], [5.383, 4.337, 7.572], [6.611, 2.994, 2.11], [4.652, 5.935, 9.647], [4.064, 9.979, 2.202], [8.905, 5.547, 6.302], [6.817, 10.365, 1.407], [1.505, 5.038, 2.156], [9.902, 3.857, 0.719], [10.161, 5.732, 3.873], [1.173, 7.634, 1.461], [1.241, 0.086, 1.767], [7.49, 9.883, 4.305], [4.448, 5.38, 5.335], [8.468, 2.527, 8.291], [3.371, 8.055, 6.133], [5.233, 9.556, 10.023], [6.716, 6.252, 0.962], [0.835, 6.524, 6.062], [8.289, 4.735, 2.689], [2.846, 0.238, 10.325], [2.404, 6.844, 3.804], [10.328, 1.278, 10.35], [9.815, 2.95, 5.917], [2.167, 2.352, 0.895], [7.31, 0.639, 9.315], [8.336, 2.178, 3.815], [3.602, 7.079, 1.694], [5.021, 8.233, 4.026], [2.616, 1.38, 3.413], [2.15, 9.199, 3.974], [6.14, 5.979, 3.385], [4.47, 1.16, 8.455], [0.198, 2.908, 3.406], [5.792, 9.482, 6.378], [9.355, 9.967, 2.11], [4.714, 1.688, 1.319]], "Si": [[7.891, 1.005, 7.803], [2.081, 6.576, 2.281], [7.434, 3.439, 3.417], [7.443, 6.193, 2.47], [2.722, 9.421, 6.859], [4.045, 10.298, 9.297], [5.356, 3.186, 1.092], [10.325, 10.298, 0.897], [0.112, 5.018, 10.127], [0.514, 7.649, 10.407], [6.043, 5.524, 4.975], [5.879, 4.895, 8.998], [4.013, 4.455, 6.613], [7.853, 6.555, 7.253], [6.472, 0.061, 5.354], [9.893, 6.559, 5.187], [10.067, 9.709, 5.995], [6.792, 9.901, 10.336], [9.819, 2.111, 4.546], [3.347, 1.678, 7.346], [9.021, 9.01, 8.772]]}}, "run_times": ["melt and quench on the learned potential PET-MAD-S 1.6 (with VASP's single points, to correct its pressure), 6 runs (100 to 102 atoms): 6,193 to 7,040 s each on 4 vCPUs (AMD EPYC).", "r²SCAN+rVV10 relaxation in VASP, 6 runs (100 to 102 atoms): 218 to 440 s each on 16 vCPUs (AMD EPYC).", "r²SCAN response to a field in VASP, 4 runs (100 atoms): 776 to 1,254 s each on 16 vCPUs (AMD EPYC).", "r²SCAN+rVV10 force constants in VASP, 4 runs (100 atoms): 319 to 607 s each on 16 vCPUs (AMD EPYC, Intel Xeon).", "r²SCAN+rVV10 elastic constants in VASP, 6 runs (100 to 102 atoms): 719 to 970 s each on 16 vCPUs (AMD EPYC, Intel Xeon).", "HSE06 levels in VASP, 4 runs (100 atoms): 126 to 195 s each on 16 vCPUs (AMD EPYC).", "r²SCAN optical spectrum in VASP, 4 runs (100 atoms): 497 to 632 s each on 16 vCPUs (AMD EPYC)."]}